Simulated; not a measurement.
{"formula": "Ti5RuZn4", "space_group": "P4/mmm", "property": "magnetic ground state among collinear orders", "method": {"name": "r²SCAN", "program": "dft", "known_error": "On metals with no moment on V to Ni or in an f shell in our tests, it told rightly whether a magnet has a net moment or is an antiferromagnet in 4 of 7, gave moments to 7 of 18 that have no magnetic order, and made weak magnets' moments several times too large. Its competing phases and elements may have used any of our builds. Put on one zero, their energies agreed within 0.13 meV per atom in nine of ten, but about one magnetic run in fifty ended in another state."}, "notes": ["The moments are spins alone, and a site's is that within a sphere whose radius is about 0.4 of its atom's shortest bond.", "A label such as Ti1 counts that element's sites, in the structure's order."], "caution": "Some of these results are doubtful; see the notes after them.", "structure": {"cell": {"a": 3.104, "c": 15.617}, "sites": [["Ti", "1a", 0, 0, 0], ["Ti", "2g", 0, 0, 0.2018], ["Ti", "2g", 0, 0, 0.4041], ["Ru", "1d", 0.5, 0.5, 0.5], ["Zn", "2h", 0.5, 0.5, 0.1005], ["Zn", "2h", 0.5, 0.5, 0.3027]], "relaxed_in": "r²SCAN", "starting_structure": "a calculated one from the Alexandria database"}, "values": {"magnetic_order": "antiferromagnetic", "kind_of_order_is_decided_in_this_method": true, "net_moment_μB_per_formula_unit": 0.0, "site_moments_μB": {"Ti1": [0.24, -0.24], "Ti2": [0.22, -0.22], "Ti3": [0.09, -0.09]}, "list_of_orders": [{"order": "the ground state's order (spins opposed in all of the Ti1–Ti2 pairs at 3.15 Å and all of the Ti2–Ti2 pairs at 9.31 Å)", "energy_meV_per_magnetic_atom": 0.0}, {"order": "spins opposed in all of the Ti1–Ti2 pairs at 3.15 Å and none of the Ti2–Ti2 pairs at 9.31 Å", "energy_meV_per_magnetic_atom": 0}, {"order": "no moments", "energy_meV_per_magnetic_atom": 0.6}]}, "ground_state": {"method": "r²SCAN", "program": "dft", "energy_above_hull_meV_per_atom": 35}, "notes_on_the_results": {"notes": ["By their coarse meshes of k-points, the list's energies can be several meV off.", "Spins are parallel out to 3.10 Å, and opposed in all of the Ti1–Ti2 pairs at 3.15 Å and in none of the Ti1–Ti1 pairs at 4.39 Å. The spins form alternating (001) layers, 3.1 to 9.3 Å apart. DFT often gives a metal weak moments that the real one lacks, so this one's may not be real.", "This is the lowest state found from 13 collinear starts. The list's distances and energies, per magnetic atom, are from rougher runs with fewer k-points, on the structure relaxed from parallel spins. With the full k-points, and relaxed only where that promised a gain, this state lies 0.4 meV per magnetic atom below the state that parallel spins led to. Relaxing this order promised next to no gain, so its structure is the one to which the parallel start relaxed. Some spins of a parallel start turned over by themselves, so there is no relaxed parallel state to compare with. The atoms that count as magnetic here are 3/5 of the Ti."]}}